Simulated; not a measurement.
{"formula": "FePt5", "space_group": "P4/mmm", "property": "relaxed structure and formation energy", "method": {"name": "r²SCAN", "program": "our DFT code", "known_error": "On magnetic metals in our tests, it missed measured formation enthalpies by 0.08 eV per atom and volumes by 2% on average. Its competing phases and elements may have used any of our builds. Put on one zero, their energies agreed within 0.13 meV per atom in nine of ten, but about one magnetic run in fifty ended in another state."}, "notes": ["A learned potential took the relaxation's first steps, and DFT finished it. No distortion of lower symmetry was looked for, except any that an order of spins or orbitals brings, so the crystal may be unstable against one.", "The values with spin–orbit coupling rest on a further run, with no atom moved and the spins started along c. All the others leave it out. In our tests on six compounds, our DFT code and VASP differed by 0.01 eV per atom on average in the coupling's effect on the formation energy.", "The hull is built from a list of measured and predicted phases of these elements, in the same method. Most of those were relaxed by a learned potential and then loosely by DFT, which in a few left the potential's cell as it was.", "In our tests the cohesive energies of 22 transition metals missed by 0.4 eV per atom on average, and a compound carries its elements' errors in proportion.", "The states at the Fermi level are averaged over about 0.1 eV.", "A label such as Pt1 counts that element's sites, in the structure's order.", "The formation energy is relative to ferromagnetic bcc Fe and fcc Pt.", "r²SCAN puts the magnetic metals Cr, Fe and Co too low in energy beside many of their compounds, so one that has been made can seem unstable, most of all where that element is among its competing phases. In our tests, the formation energies of CoSb, Co₂P, Zr₂Co, HfCo₂, FeGe, FeSi and Cr₃Si lay about 0.1 to 0.2 eV per atom above measured ones, but those of Pt's alloys with Cr or Fe (CrPt₃, FePt, FePt₃ and Fe₃Pt) lay about as far below.", "r²SCAN can give a metal moments that are too large, or that the real one lacks, and can choose the wrong order."], "caution": "Some of these results are doubtful; see the notes after them.", "values": {"formation_energy_eV_per_atom": -0.147, "energy_above_hull_meV_per_atom": 78, "cohesive_energy_eV_per_atom": 5.66, "band_gap_eV": 0.0, "states_at_fermi_level_per_eV_per_atom": 1.1, "unenhanced_sommerfeld_coefficient_mJ_per_K2_per_mol_of_atoms": 2.58, "density_g_per_cm3": 19.2, "volume_Å3_per_atom": 14.86, "magnetic_order": "ferromagnetic", "kind_of_order_is_decided_in_this_method": false, "net_moment_μB_per_formula_unit": 4.69, "formation_energy_with_spin_orbit_eV_per_atom": -0.137, "band_gap_with_spin_orbit_eV": 0.0, "states_at_fermi_level_with_spin_orbit_per_eV_per_atom": 1.08, "dimensions_of_bonding": 3, "is_polar": false, "nearest_neighbours_Å": {"Fe–Pt": 2.66, "Pt–Pt": 2.75}, "neighbours": {"Fe": "8 Pt at 2.66 Å and 4 Fe at 2.75 Å [cuboctahedron]", "Pt1": "12 Pt (4 at 2.75 and 8 at 2.80 Å) [cuboctahedron]", "Pt2": "12 Pt (4 at 2.75, 4 at 2.80 and 4 at 2.85 Å) [cuboctahedron]", "Pt3": "4 Fe at 2.66 Å and 8 Pt (4 at 2.75 and 4 at 2.85 Å) [cuboctahedron]"}, "lowest_mixture_of_other_formulas": [{"formula": "FePt8", "space_group": "I4/mmm", "share_of_atoms": 0.6, "formation_energy_eV_per_atom": -0.168, "structure_is_from": "Alexandria"}, {"formula": "FePt3", "space_group": "Pm-3m", "share_of_atoms": 0.4, "formation_energy_eV_per_atom": -0.297, "structure_is_from": "the Materials Project"}], "energy_above_that_mixture_meV_per_atom": 73}, "structure": {"cell": {"a": 2.749, "c": 11.801}, "sites": [["Fe", "1a", 0, 0, 0], ["Pt", "1d", 0.5, 0.5, 0.5], ["Pt", "2g", 0, 0, 0.3294], ["Pt", "2h", 0.5, 0.5, 0.1533]], "relaxed_in": "r²SCAN", "before_relaxation": {"source": "a calculated one from the Alexandria database", "space_group": "P4/mmm", "cell": {"a": 2.761, "c": 11.922}, "sites": [["Fe", "1a", 0, 0, 0], ["Pt", "1d", 0.5, 0.5, 0.5], ["Pt", "2g", 0, 0, 0.3285], ["Pt", "2h", 0.5, 0.5, 0.1525]]}}, "notes_on_the_results": {"notes": ["The crystal lies 78 meV per atom above another structure of this formula, one from OQMD in space group Cmmm. That structure has a formation energy of −0.225 eV per atom and 14.9 Å³ per atom, and is listed with 6 atoms in its primitive cell. On its own mesh of k-points, that structure's gap is zero in r²SCAN.", "The magnetic order is undecided, since the lowest states are too close to rank with confidence."]}, "run_times": {"relaxation_and_ground_state": ["The learned potential PET-OMat, first guess at the structure, which DFT may not use (6 atoms): 8 s on 4 vCPUs (AMD EPYC).", "Our DFT code, r²SCAN single point, 14 runs: from 8 s (6 atoms, 98 k-points, spin-polarised) to 33 s (12 atoms, 200 k-points, spin-polarised, light settings) on 4 vCPUs (AMD EPYC), summing to 4.3 min.", "Our DFT code, r²SCAN single point, 5 runs (spin-polarised): from 17 s (12 atoms, 675 k-points) to 29 s (24 atoms, 128 k-points, light settings) on 16 vCPUs (AMD EPYC), summing to 1.9 min.", "Our DFT code, r²SCAN relaxation, 3 runs (spin-polarised): from 12 s (6 atoms, 400 k-points, 4 steps) to 20 s (12 atoms, 675 k-points, 4 steps) on 16 vCPUs (AMD EPYC), summing to 47 s.", "Our DFT code, r²SCAN single point with band energies (6 atoms, 1,296 k-points, bands at 241 k-points, spin-polarised): 17 s on 16 vCPUs (AMD EPYC).", "Our DFT code, r²SCAN single point with density of states (6 atoms, 363 k-points, 2,904-point k-mesh for the density of states, spin-polarised): 14 s on 16 vCPUs (AMD EPYC).", "Our DFT code, r²SCAN+SOC single point with density of states (6 atoms, 363 k-points, 2,904-point k-mesh for the density of states): 30 s on 16 vCPUs (AMD EPYC).", "Together these used 76 vCPU-minutes."]}}